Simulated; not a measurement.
{"formula": "Rb3CmO4", "space_group": "P2/c", "property": "magnetic ground state among collinear orders", "method": {"name": "r²SCAN", "program": "dft", "known_error": "On compounds of Ce, Yb and the actinides in our tests, it told rightly whether a magnet has a net moment or is an antiferromagnet in 29 of 41, and gave moments to 30 of 43 that have no magnetic order."}, "notes": ["The moments are spins alone, and a site's is that within a sphere whose radius is about 0.4 of its atom's shortest bond.", "A label such as O1 counts that element's sites, in the structure's order.", "The values with spin–orbit coupling rest on a further run, with no atom moved and the spins started along c. All the others leave it out.", "Nearly all the compounds of Cm from which the hull is built are copies of like elements' compounds, so a missing competing phase is likelier than usual.", "A partly filled 5f shell has several states in r²SCAN, and a calculation can end in one that is up to 0.1 eV per atom above the lowest, with another gap and another ranking of the magnetic orders.", "The moments on curium are the spins alone, without the orbital moment, which opposes the spin and is usually as large or larger. The real moments on curium, and their order, may be quite different, or they may vanish.", "r²SCAN puts the filled 5f levels of curium too high and the empty ones too low, so the real gap may be much wider than r²SCAN's, as it was by 1.5 to 2 eV in our tests of three dioxides."], "caution": "Some of these results are doubtful; see the notes after them.", "structure": {"cell": {"a": 6.898, "b": 7.736, "c": 6.38, "beta": 109.58}, "sites": [["Rb", "2e", 0, 0.1154, 0.25], ["Rb", "2e", 0, 0.6405, 0.25], ["Rb", "2f", 0.5, 0.3862, 0.25], ["Cm", "2f", 0.5, 0.8929, 0.25], ["O", "4g", 0.3002, 0.2966, 0.576], ["O", "4g", 0.3239, 0.0829, 0.0238]], "relaxed_in": "r²SCAN", "starting_structure": "a guess, made by putting other elements into another crystal's structure, with its cell estimated from like compounds, by learned potentials and a fit to DFT's volumes"}, "values": {"magnetic_order": "ferromagnetic", "kind_of_order_is_decided_in_this_method": false, "net_moment_μB_per_formula_unit": 5.0, "magnetisation_T": 0.36, "site_moments_μB": {"Cm": 5.07, "O1": -0.19, "O2": -0.17}, "with_spin_orbit": {"sizes_of_spin_moments_μB": {"Cm": 4.8, "O": 0.15}, "net_spin_moment_μB_per_formula_unit": 4.84}, "without_it_on_the_same_k_points": {"sizes_of_spin_moments_μB": {"Cm": 5.07, "O": 0.18}, "net_spin_moment_μB_per_formula_unit": 5.0}, "list_of_orders": [{"order": "parallel spins", "energy_meV_per_magnetic_atom": 0}, {"order": "spins opposed in none of the Cm–Cm pairs at 3.59 Å, none at 6.76 Å and all at 6.86 Å", "energy_meV_per_magnetic_atom": 0.2}, {"order": "spins opposed in none of the Cm–Cm pairs at 3.59 Å, all at 6.76 Å and none at 6.86 Å", "energy_meV_per_magnetic_atom": 0.6}, {"order": "spins opposed in none of the Cm–Cm pairs at 3.59 Å, all at 6.76 Å and all at 6.86 Å", "energy_meV_per_magnetic_atom": 1.0}, {"order": "spins opposed in all of the Cm–Cm pairs at 3.59 Å, all at 6.76 Å and none at 6.86 Å", "energy_meV_per_magnetic_atom": 14.5}]}, "ground_state": {"method": "r²SCAN", "program": "dft", "energy_above_hull_meV_per_atom": 0}, "notes_on_the_results": {"notes": ["By their coarse meshes of k-points, the list's energies can be several meV off.", "The magnetic order is undecided, since the lowest states are too close to rank with confidence. One of them has opposed spins and no net moment, and the values are for another.", "This is the lowest state found from 11 collinear starts. The list's distances and energies, per Cm, are from rougher runs with fewer k-points, on the structure relaxed from parallel spins. With the full k-points, and relaxed only where that promised a gain, the best other state lies 0.2 meV per Cm higher. The gap depends on the order: in r²SCAN and on the same k-points, another state, with opposed spins and no net moment, has a gap that is 0.06 eV wider. In the rougher runs, an opposed order at +1.0 meV per Cm has a gap in r²SCAN that is 0.13 eV wider than parallel spins'. The list leaves out further states, from +4.8 up."]}}